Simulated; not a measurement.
{"formula": "Ba6AsP3", "space_group": "R3", "property": "Seebeck coefficient against doping and temperature", "of": {"carriers": "electrons"}, "method": {"name": "Boltzmann equation at a constant relaxation time, on HSE06's bands with spin–orbit coupling, as our own script fitted them to its levels and r²SCAN's", "program": "The DFT code and BoltzTraP2 26.3.1", "known_error": "In our only tests with gaps over 1 eV in r²SCAN, on three oxides and TiCoSb, whose gaps reach 2.2 eV, it fell short of all 14 measured coefficients, typically by a third."}, "notes": ["BoltzTraP2 interpolated the bands from 176 k-points that symmetry leaves distinct, and misses further points near the edges by about 2 meV.", "Each mass is that of one parabolic band with as many electrons and the same conductivity or Seebeck coefficient.", "The values without an axis are for grains of all orientations side by side.", "While one sign of carrier conducts, the coefficient depends on how the relaxation time changes with energy, and not on its length. The second set of values has scattering in proportion to the density of states, which in doped crystals missed measurements by more, nearly always falling short, and sometimes had the wrong sign.", "The highest power factor is sought among the dopings of 10¹⁷ to 10²¹ per cm³ that give the coefficient the carriers' own sign, and leave the Fermi level within 0.5 eV of the gap.", "Doping only moves the Fermi level in the static crystal's bands, which is crude at 10²¹ per cm³. Phonon drag and polarons are left out, and whether the crystal can be so doped or so heated isn't calculated."], "caution": "Some of these results are doubtful; see the notes after them.", "structure": {"cell": {"a": 8.194, "c": 21.343}, "sites": [["Ba", "9b", 0.0035, 0.7058, 0], ["Ba", "9b", 0.0102, 0.2955, 0.5011], ["As", "3a", 0, 0, 0.1093], ["P", "3a", 0, 0, 0.396], ["P", "3a", 0, 0, 0.6068], ["P", "3a", 0, 0, 0.8975]], "relaxed_in": "r²SCAN+rVV10", "starting_structure": "a calculated one from the Alexandria database"}, "values": {"net_doping_per_cm3": [1e+18, 1e+19, 1e+20, 1e+21], "seebeck_coefficient_microvolt_per_K": {"300 K": [-333, -152, -42, null], "600 K": [-424, -232, -83, null], "900 K": [-481, -287, -121, null]}, "seebeck_coefficient_with_scattering_by_density_of_states_microvolt_per_K": {"300 K": [-281, -110, -17, null], "600 K": [-369, -180, -39, null], "900 K": [-421, -227, -63, null]}, "seebeck_coefficient_by_axis_microvolt_per_K": {"a": {"300 K": [-332, -151, -42, null], "600 K": [-423, -231, -80, null], "900 K": [-478, -284, -115, null]}, "c": {"300 K": [-333, -152, -43, null], "600 K": [-425, -234, -86, null], "900 K": [-485, -291, -129, null]}}, "conductivity_over_relaxation_time_1e18_per_ohm_m_s": {"300 K": [0.097, 0.94, 7.8, null], "600 K": [0.09, 0.88, 7.5, null], "900 K": [0.082, 0.8, 6.8, null]}, "conductivity_over_relaxation_time_by_axis_1e18_per_ohm_m_s": {"a": {"300 K": [0.082, 0.8, 6.5, null], "600 K": [0.076, 0.74, 6.2, null], "900 K": [0.068, 0.67, 5.6, null]}, "c": {"300 K": [0.13, 1.2, 10, null], "600 K": [0.12, 1.2, 10, null], "900 K": [0.11, 1.1, 9.3, null]}}, "undoped_seebeck_coefficient_microvolt_per_K": {"900 K": -662}, "undoped_seebeck_coefficient_with_scattering_by_density_of_states_microvolt_per_K": {"900 K": -748}, "undoped_seebeck_coefficient_by_axis_microvolt_per_K": {"a": {"900 K": -639}, "c": {"900 K": -691}}, "undoped_conductivity_over_relaxation_time_1e18_per_ohm_m_s": {"900 K": 0.0019}, "undoped_conductivity_over_relaxation_time_by_axis_1e18_per_ohm_m_s": {"a": {"900 K": 0.0016}, "c": {"900 K": 0.0025}}, "undoped_carriers_of_each_sign_per_cm3": {"900 K": 2.2e+16}, "fermi_level_above_the_conduction_band_bottom_eV": {"300 K": [-0.03, 0.05, 0.24, null], "600 K": [-0.12, 0.01, 0.23, null], "900 K": [-0.24, -0.05, 0.2, null]}, "conductivity_mass_in_electron_masses": {"300 K": [0.29, 0.3, 0.36, null], "600 K": [0.31, 0.32, 0.38, null], "900 K": [0.35, 0.35, 0.41, null]}, "seebeck_mass_in_electron_masses": {"300 K": [0.28, 0.29, 0.31, null], "600 K": [0.29, 0.29, 0.31, null], "900 K": [0.3, 0.31, 0.33, null]}, "highest_power_factor_over_relaxation_time_1e10_W_per_m_K2_s": {"300 K": 2.2, "600 K": 5.8, "900 K": 10}, "doping_at_that_power_factor_per_cm3": {"300 K": 1e+19, "600 K": 4e+19, "900 K": 7e+19}, "seebeck_coefficient_at_that_power_factor_microvolt_per_K": {"300 K": -134, "600 K": -138, "900 K": -142}, "gap_of_these_bands_eV": 1.43}, "ground_state": {"method": "r²SCAN+rVV10", "program": "dft", "energy_above_hull_meV_per_atom": 70, "magnetic_order": "none"}, "notes_on_the_results": {"notes": ["The bands are r²SCAN's, corrected by a fit to HSE06's own levels at 52 k-points. Near the edges the fit misses a point that is left out of it by about 4 meV, on average.", "The bands have a gap of 1.43 eV, against a gap of 1.14 eV in r²SCAN with spin–orbit coupling.", "Within 0.3 eV of their bottom, the conduction bands have minima at Γ (one valley).", "The undoped values hang on the gap, and the coefficient above all on the assumption that electrons and holes have the same relaxation time. At 900 K they hold only for a perfect crystal, since a real one's defects can outnumber so few carriers. At 900 K the coefficient can be tens of μV/K off, since the sums count no state over 18 kT from the Fermi level. At 300 and 600 K the gap is too wide for the sums to give them.", "A null Seebeck coefficient at one doping is where the Fermi level would lie over 0.5 eV beyond the gap, which wasn't calculated.", "The remaining notes are on the crystal's structure and ground state.", "At its size, the gap in r²SCAN+rVV10 is typically 20 to 40% too narrow, by our tests, and can be under half the real one."]}, "run_times": {"this_property": ["r²SCAN single point, 2 runs (10 atoms): 10 s (3×3×3 k-mesh) and 20 s (98 k-points) on 4 vCPUs (AMD EPYC).", "r²SCAN single point with band energies, 3 runs (10 atoms, 3×3×3 k-mesh): from 16 s (bands at 15 k-points) to 27 s (bands at 40 k-points) on 4 vCPUs (AMD EPYC), summing to 68 s.", "r²SCAN+SOC single point with band energies, 5 runs (10 atoms, 3×3×3 k-mesh): from 9 s (bands at 4 k-points) to 49 s (bands at 136 k-points) on 16 vCPUs, summing to 1.9 min.", "Gaussian-process model of a hybrid's correction to the bands, 3 runs: 2 to 4 s each on 4 vCPUs (Intel Xeon), summing to 8 s.", "HSE06+SOC single point with band energies, 2 runs (10 atoms, 2×2×2 k-mesh, light settings): 6.7 min (bands at 20 k-points) and 9.7 min (bands at 28 k-points) on 16 vCPUs (Intel Xeon).", "BoltzTraP2, band interpolation and Boltzmann transport (10 atoms, 30 bands, 176 irreducible k-points): 6 s on 4 vCPUs (Intel Xeon).", "BoltzTraP2, band interpolation and search for valleys (10 atoms, 30 bands, 176 irreducible k-points): 3 s on 4 vCPUs (Intel Xeon).", "Together these used 5.0 vCPU-hours."]}}